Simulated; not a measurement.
{"formula": "TlCu3S2", "space_group": "C2/m", "property": "refractive index and optical absorption", "method": {"name": "r²SCAN by independent particles, moved to HSE06's gap, without excitons, local fields, phonons or spin–orbit coupling", "program": "dft", "known_error": "In our tests on 54 crystals with direct gaps over 1.2 eV, it missed the refractive index measured below the gap by 3% on average, while Abbe numbers were about a quarter too high, and absorption near the edge was often only half the measured."}, "notes": ["If p, d or f levels of Tl form a band edge, spin–orbit coupling mixes them, which can brighten a weak or forbidden transition, though not one that parity forbids, and can shrink the spread between polarisations.", "The onsets share the error of HSE06's gap. In our tests on 80 compounds of Cu or Ag, HSE06 missed the measured gap by 0.35 eV on average, and was usually too narrow.", "Coordinates of k are in the reciprocal axes of the conventional cell.", "The remaining notes are on the crystal's structure and ground state.", "r²SCAN puts Cu's and Ag's filled d levels too high, so such a compound's gap is typically 0.6 to 1.1 eV too narrow, and can close.", "With spin–orbit coupling a gap in r²SCAN is usually too narrow, so it needn't be nearer the real one than the gap without."], "caution": "Some of these results are doubtful; see the notes after them.", "structure": {"cell": {"a": 14.425, "b": 3.808, "c": 8.417, "beta": 110.99}, "sites": [["Tl", "4i", 0.1393, 0, 0.0504], ["Cu", "4i", 0.0584, 0, 0.4046], ["Cu", "4i", 0.3131, 0, 0.5769], ["Cu", "4i", 0.4115, 0, 0.3625], ["S", "4i", 0.1865, 0, 0.6678], ["S", "4i", 0.4757, 0, 0.7681]], "relaxed_in": "r²SCAN", "starting_structure": "a calculated one from the Materials Project"}, "values": {"refractive_index_at_long_wavelengths": 3.18, "electronic_permittivity": 10.1, "refractive_index_at_589_nm": 3.79, "refractive_index_at_589_nm_by_polarisation": {"along b": 3.7, "at 20° from a": 3.77, "at 41° from c": 3.89}, "birefringence_at_long_wavelengths": 0.136, "birefringence_at_589_nm": 0.193, "abbe_number": null, "onset_of_direct_absorption_at_1_per_μm_eV": 1.42, "onset_above_band_gap_eV": 0.29, "onset_of_direct_absorption_at_10_per_μm_eV": 2.08, "direct_absorption_at_589_nm_per_μm": 11, "efficiency_of_an_ideal_solar_cell_0.5_μm_thick_by_direct_absorption_percent": 24.8}, "ground_state": {"method": "r²SCAN", "program": "dft", "energy_above_hull_meV_per_atom": 9, "magnetic_order": "none"}, "notes_on_the_results": {"notes": ["Every transition is moved up by 0.62 eV, which makes the least direct gap 1.32 eV, as in HSE06. The band gap in HSE06 is 1.14 eV, and without phonons nothing is absorbed between the two.", "The transition across r²SCAN's least direct gap, at a point near k = (0.55, 0, 0.19), is weak: its Kane energy 2|p|²/m is 0.09 eV, as a mean over polarisations. The first transition at that point whose mean Kane energy is 1 eV or more lies 1.58 eV higher.", "Some polarisation reaches 1 per μm at 1.37 eV, and at 1.63 eV all of them do, a spread of 0.27 eV. The first polarisation lies along b and the last at 6° from c, 90° apart.", "Up to 8 eV, the mean ε₂, smoothed, has peaks of 10 at 4.0 eV and 9.2 at 6.2 eV.", "Light of 589 nm lies above the direct gap, so the index there is the real part of a complex one, which we haven't tested and which can change fast with the wavelength. The mean index rises by 0.1532 from 656 to 486 nm, for an Abbe number of 18.2, which doesn't count, since the crystal absorbs at or near those wavelengths.", "Sunlight (AM1.5G) offers 43.1 mA/cm² above the band gap of 1.14 eV, of which a film 500 nm thick on a mirror, with no reflection at its front, absorbs 32.2 by direct transitions. With only the radiative loss of a perfect absorber with that gap, a film's efficiency would be 24.8%.", "Spin–orbit coupling, which is left out, narrows the least direct gap by 0.08 eV, and may move the onsets by as much.", "The remaining notes are on the crystal's structure and ground state.", "Learned potentials relaxed some other structures of this formula and put them higher, and DFT didn't calculate them, so one may still be lower."]}, "run_times": {"this_property": ["HSE06 single point with band energies (12 atoms, 80 k-points, bands at 7 k-points): 43 s on 16 vCPUs (AMD EPYC).", "r²SCAN single point with independent-particle optics, 2 runs (12 atoms, 144 k-points): 37 s (1 k-point for the optics, 17 empty bands) and 17 min (44 empty bands) on 4 vCPUs (AMD EPYC).", "Together these used 81 vCPU-minutes."]}}